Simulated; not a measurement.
{"formula": "Ca2MgAsP", "space_group": "Cmc2_1", "property": "Bader charges", "method": {"name": "r²SCAN, with Bader's analysis of the density", "program": "our DFT code", "known_error": "In our tests on over 100 crystals, our DFT code's and VASP's mean charges of an element differed by 0.01 e in the median, and by about 0.3 e at most, in perchlorates, where our DFT code's match a calculation with all the electrons."}, "notes": ["Sites are numbered by element in the order of the structure's list, and are given only where an element's atoms differ by 0.05 e or more.", "A Bader charge is not an oxidation state: in a salt it's usually smaller, and in an alloy it also counts how the atoms share the space.", "Our own script averages the atoms' charges, and gives any maximum of the density on a bond between two like atoms of a non-metal or metalloid to those atoms.", "The remaining notes are on the crystal's structure and ground state.", "The gap in r²SCAN is typically 20 to 30% too narrow, by our tests."], "values": {"mean_charges_e": {"Ca": 1.43, "Mg": 1.57, "As": -2.21, "P": -2.22}, "charges_of_unlike_sites_e": {"Ca1": 1.4, "Ca2": 1.46}, "mean_basin_volumes_Å3": {"Ca": 14.8, "Mg": 6.6, "As": 46.0, "P": 39.3}}, "structure": {"cell": {"a": 4.247, "b": 16.158, "c": 7.083}, "sites": [["Ca", "4a", 0, 0.033, 0], ["Ca", "4a", 0, 0.1985, 0.3265], ["Mg", "4a", 0, 0.4036, 0.1537], ["As", "4a", 0, 0.1766, 0.7508], ["P", "4a", 0, 0.4411, 0.7929]], "relaxed_in": "r²SCAN", "starting_structure": "a calculated one from the Open Quantum Materials Database"}, "ground_state": {"method": "r²SCAN", "program": "our DFT code", "energy_above_hull_meV_per_atom": 11, "magnetic_order": "none"}, "notes_on_the_results": {"notes": ["The remaining notes are on the crystal's structure and ground state.", "The crystal lies 11 meV per atom above another structure of this formula, one from OQMD in space group Cmc2_1 too but with its atoms arranged differently."]}, "run_times": {"this_property": ["Our DFT code, r²SCAN single point with Bader charges (10 atoms, 162 k-points): 27 s on 4 vCPUs (AMD EPYC)."]}}